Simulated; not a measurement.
{"formula": "C12H10N2S6", "space_group": "P-1", "property": "effective masses", "method": {"name": "r²SCAN+rVV10 without spin–orbit coupling or phonons, as the bare bands' conductivity masses, averaged over each edge's carriers at 300 K", "program": "The DFT code and BoltzTraP2 26.3.1"}, "notes": ["A carrier's mass is the harmonic mean over directions.", "The distance to the next band is the least at one k-point, among the states within 0.1 eV of the edge.", "A density-of-states mass gives the effective density of states at 300 K, and can lie under the conductivity mass where a band isn't parabolic.", "Values are capped at 50 mₑ. A heavier mass is only rough, and the interpolation's noise can make it far too light.", "Coordinates of k are in the reciprocal axes of the conventional cell."], "caution": "Some of these results are doubtful; see the notes after them.", "structure": {"cell": {"a": 7.684, "b": 8.734, "c": 12.371, "alpha": 75.74, "beta": 77.55, "gamma": 73.1}, "sites": [["C", "2i", 0.0034, 0.0568, 0.2488], ["C", "2i", 0.0101, 0.6855, 0.4129], ["C", "2i", 0.0119, 0.4354, 0.7544], ["C", "2i", 0.0599, 0.8622, 0.6597], ["C", "2i", 0.0651, 0.7381, 0.491], ["C", "2i", 0.189, 0.3692, 0.7123], ["C", "2i", 0.2396, 0.6863, 0.0071], ["C", "2i", 0.242, 0.7987, 0.623], ["C", "2i", 0.2629, 0.508, 0.0625], ["C", "2i", 0.3342, 0.0917, 0.9138], ["C", "2i", 0.3825, 0.8028, 0.678], ["C", "2i", 0.4706, 0.1599, 0.8203], ["H", "2i", 0.1423, 0.7232, 0.9475], ["H", "2i", 0.189, 0.7653, 0.0689], ["H", "2i", 0.2071, 0.1014, 0.8838], ["H", "2i", 0.307, 0.4303, -0.0005], ["H", "2i", 0.2987, 0.1546, 0.9847], ["H", "2i", 0.3628, 0.4648, 0.1211], ["H", "2i", 0.3714, 0.7065, 0.9604], ["H", "2i", 0.3936, 0.9627, 0.9447], ["H", "2i", 0.4043, 0.8425, 0.1501], ["H", "2i", 0.5122, 0.0922, 0.7517], ["N", "2i", 0.0578, 0.9884, 0.1743], ["N", "2i", 0.4955, 0.8046, 0.726], ["S", "2i", 0.0478, 0.4587, 0.1358], ["S", "2i", 0.1005, 0.1582, 0.4112], ["S", "2i", 0.16, 0.5754, 0.3146], ["S", "2i", 0.2238, 0.2803, 0.5939], ["S", "2i", 0.297, 0.7069, 0.5058], ["S", "2i", 0.3821, 0.376, 0.7609]], "relaxed_in": "r²SCAN+rVV10", "starting_structure": "a measured one from the Crystallography Open Database"}, "values": {"electron_mass_mₑ": 11, "electron_masses_by_direction_mₑ": {"along b": 4.1, "at 18° from the normal to the bc plane": "over 50", "at 9° from the normal to the ab plane": "over 50"}, "electron_density_of_states_mass_mₑ": 9.5, "effective_density_of_conduction_states_at_300_K_per_cm3": 7.4e+20, "conduction_bottom_at": "near k = (0.27, 0.5, −0.21)", "distance_to_the_next_conduction_band_eV": 0.01, "hole_mass_mₑ": 5.2, "hole_masses_by_direction_mₑ": {"at 2° from a": 3.1, "at 12° from the normal to the ac plane": 5.0, "at 2° from the normal to the ab plane": 21}, "hole_density_of_states_mass_mₑ": 3.7, "effective_density_of_valence_states_at_300_K_per_cm3": 1.8e+20, "valence_top_at": "Γ", "distance_to_the_next_valence_band_eV": 0.37}, "ground_state": {"method": "r²SCAN+rVV10", "program": "dft", "energy_above_hull_meV_per_atom": 314, "magnetic_order": "none"}, "notes_on_the_results": {"notes": ["Electrons, whose edge lies at a point near k = (0.27, 0.5, −0.21): 4.10 mₑ along b, 94 at 18° from the normal to the bc plane and 110 at 9° from the normal to the ab plane, with a harmonic mean of 11.4. Their density-of-states mass, with all bands and valleys, is 9.50 mₑ. At the edge's own wavevector, the next band lies 0.13 eV higher. Among the states within 0.1 eV of the edge, that vertical distance falls to about 0.01 eV.", "The gap of these bands, 0.67 eV, is well under HSE06's with spin–orbit coupling, 1.32, so their edges may be other states than the real ones, or have other shapes.", "The remaining notes are on the crystal's structure and ground state.", "Its volume ends 7% smaller than in the measured structure from which it began. The calculation leaves out thermal and zero-point expansion.", "In our tests on crystals of molecules, so narrow a gap in r²SCAN+rVV10 was typically 25 to 40% narrower than HSE06's, which may itself be too narrow."], "on_the_method": {"known_error": "We have no test on crystals of molecules or on bands as narrow as its electrons' and holes', whose masses depend strongly on the functional, and whose real carriers often hop as small polarons."}}, "run_times": {"this_property": ["r²SCAN+rVV10 single point with band energies, 5 runs (60 atoms, 32 k-points): from 23 s (bands at 1 k-point) to 2.5 min (bands at 320 k-points) on 16 vCPUs (Intel Xeon), summing to 7.6 min.", "BoltzTraP2, band interpolation and Boltzmann transport (60 atoms, 4 bands, 290 irreducible k-points): 3 s on 4 vCPUs (AMD EPYC).", "Together these used 2.0 vCPU-hours."]}}